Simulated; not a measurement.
{"material": "amorphous Si₆₈Mg₃₂ oxynitride with 40% N", "family": "silicate glasses and oxynitrides", "design": {"base": "Si", "second": "Mg", "second_percent": 32, "third": null, "third_percent": 0, "fourth": null, "fourth_percent": 0, "nitrogen": 40}, "nominal_atomic_percent": {"Mg": 13.33, "N": 23.33, "O": 35.0, "Si": 28.33}, "method": "One cell of this glass, which learned potentials quenched from the melt and DFT then relaxed. One cell's values scatter about the glass's. Springs kept the hot anions from pairing. So fast a quench leaves more disorder than a real glass has, and the composition may really crystallise or unmix. VASP then calculated the cells in r²SCAN+rVV10 at one k-point, without spin. A learned potential proposes how the ions follow a strain or a field, and directions in which it slides are pinned. That can leave one cell's modulus a fifth too high. The moduli are Voigt's averages, an upper bound. Neighbours are counted within 1.32 times the cation's usual distance to its three nearest anions, and their means are over the cations. The mean bond length averages each kind of bond's median. The formation energy is from the elements' crystals and molecules, with no correction. The electrons' responses are plain r²SCAN's. The spectrum is of independent electrons on a finer mesh, with the empty bands raised by HSE06's shift. Tauc's line is fitted where α is 30,000 to 200,000 per cm, and no gap is given where it ends well below the cells' lowest transitions. The index is at 633 nm, from ε∞ in a finite field, with that spectrum's dispersion.", "check_against_measurements": {"summary": "Against measurements on dense films and bulk glasses of oxides and oxynitrides, this method's mean error, and its root-mean-square error in a change, were: density 1% low and 5% (45 cases); Young's modulus 18% low and 21% (29 cases); index 1% high and 3% (34 cases); dielectric constant κ 3% low and 37% (76 cases); Tauc gap 13% low and 23% (31 cases, and 1 with no value). Over amorphous materials of all sorts, they were 1% high and 2% for 50 bond lengths, and 1% high and 13% for 53 coordination numbers. No formation energy or thermal conductivity was compared.", "properties": {"density": {"bar": "met", "least_change_taken_as_resolved": "12%"}, "Young's modulus": {"bar": "missed, with an error in a change of 21% (23% among films), against a bar of 11% and 64% for predicting no change", "least_change_taken_as_resolved": "26%"}, "refractive index": {"bar": "missed, with an error in a change of 4.1% among films, against a bar of 3.5% and 19% for predicting no change", "least_change_taken_as_resolved": "7%"}, "dielectric constant κ": {"bar": "missed, with an error in a change of 37% (45% among films), against a bar of 15% and 90% for predicting no change", "least_change_taken_as_resolved": "45%"}, "Tauc gap": {"bar": "missed, with an error in a change of 23%, against a bar of 9% and 39% for predicting no change", "least_change_taken_as_resolved": "26%"}, "mean bond length": {"bar": "missed, with an error in a change of 2.7% among films, against a bar of 2% and 22% for predicting no change", "least_change_taken_as_resolved": "4%"}, "mean coordination number": {"bar": "missed, with an error in a change of 13% (15% among films), against a bar of 10% and 69% for predicting no change", "least_change_taken_as_resolved": "17%"}}}, "atoms_in_the_cell": {"Mg": 13, "N": 24, "O": 35, "Si": 29}, "density_g_per_cm3": 2.803, "youngs_modulus_gpa": 137.677, "mean_coordination": 4.143, "mean_bond_length_angstrom": 1.824, "formation_energy_ev_per_atom": -2.153, "bulk_modulus_gpa": 102.377, "shear_modulus_gpa": 53.954, "failures": [], "structure_from_the_learned_potential": {"cubic_cell_side_angstrom": 10.637, "positions_angstrom": {"Mg": [[9.559, 2.763, 9.88], [4.526, 5.567, 4.181], [3.098, 9.395, 8.303], [9.124, 4.31, 5.485], [4.417, 1.382, 7.976], [3.622, 6.112, 7.642], [10.142, 1.298, 7.11], [7.721, 4.387, 2.394], [9.115, 9.861, 4.485], [1.382, 0.151, 2.912], [1.458, 4.623, 4.81], [2.352, 2.967, 1.897], [2.185, 7.837, 5.049]], "N": [[7.737, 6.532, 0.684], [2.559, 6.229, 3.948], [2.433, 7.717, 1.544], [8.352, 2.49, 3.233], [9.672, 5.414, 3.619], [3.548, 8.041, 6.714], [9.253, 1.262, 0.664], [4.968, 4.917, 6.349], [0.503, 3.188, 3.018], [0.58, 2.697, 8.447], [6.491, 5.904, 3.102], [4.903, 6.896, 1.056], [6.863, 2.944, 1.059], [9.101, 6.508, 9.195], [6.934, 8.578, 1.617], [3.457, 3.743, 4.372], [6.969, 8.402, 9.36], [4.515, 9.548, 2.164], [4.875, 10.061, 5.001], [3.282, 1.168, 3.33], [8.352, 7.93, 4.184], [6.975, 0.572, 2.384], [9.471, 4.375, 0.869], [2.504, 4.419, 7.045]], "O": [[9.152, 9.202, 0.084], [1.92, 2.068, 0.22], [4.109, 8.884, 10.168], [7.786, 4.236, 9.569], [7.544, 0.371, 4.952], [0.546, 7.609, 10.432], [0.1, 7.636, 5.231], [2.641, 0.756, 8.553], [7.543, 5.636, 5.505], [3.964, 2.143, 6.167], [10.531, 7.874, 2.562], [3.301, 4.943, 1.457], [6.408, 9.08, 6.577], [6.714, 6.189, 7.866], [0.833, 5.405, 8.894], [9.839, 2.389, 5.415], [8.57, 1.724, 8.254], [10.285, 0.55, 3.606], [7.401, 3.642, 6.874], [6.041, 10.521, 0.056], [0.694, 9.876, 1.209], [4.945, 10.18, 8.289], [0.309, 0.3, 9.511], [5.203, 4.504, 10.311], [0.061, 4.721, 6.455], [5.598, 7.346, 4.944], [0.983, 5.559, 1.723], [6.027, 2.514, 8.918], [0.507, 7.903, 7.852], [6.292, 1.187, 6.895], [5.727, 2.181, 4.277], [8.662, 7.878, 7.062], [2.413, 9.427, 3.93], [3.415, 6.196, 9.537], [10.089, 9.958, 6.315]], "Si": [[8.624, 5.391, 10.459], [4.152, 5.623, 0.158], [6.441, 6.912, 1.74], [6.084, 10.026, 1.631], [7.184, 2.261, 7.746], [10.004, 2.15, 3.809], [4.948, 8.514, 5.928], [6.554, 5.064, 6.702], [10.138, 8.379, 6.639], [6.269, 10.539, 5.9], [10.088, 10.542, 0.217], [0.136, 6.836, 9.077], [3.815, 10.188, 3.621], [7.863, 8.229, 0.224], [9.787, 7.105, 3.829], [7.945, 1.766, 1.546], [0.837, 8.201, 1.264], [7.818, 7.294, 8.314], [7.073, 1.47, 3.783], [2.381, 6.137, 2.316], [3.939, 8.305, 1.092], [4.06, 2.184, 4.416], [7.106, 6.836, 4.409], [3.706, 3.827, 6.106], [10.438, 4.602, 2.27], [1.487, 1.549, 9.397], [6.434, 3.499, 10.226], [0.976, 4.226, 7.725], [5.598, 9.456, 9.537]]}}, "structure_relaxed_by_dft": {"cubic_cell_side_angstrom": 10.628, "positions_angstrom": {"Mg": [[9.542, 2.753, 9.858], [4.528, 5.568, 4.19], [3.11, 9.383, 8.297], [9.127, 4.318, 5.492], [4.402, 1.381, 7.971], [3.622, 6.11, 7.633], [10.128, 1.3, 7.092], [7.715, 4.376, 2.384], [9.118, 9.845, 4.476], [1.385, 0.165, 2.909], [1.457, 4.617, 4.799], [2.371, 2.944, 1.886], [2.188, 7.84, 5.047]], "N": [[7.714, 6.521, 0.672], [2.564, 6.225, 3.947], [2.427, 7.715, 1.541], [8.349, 2.485, 3.218], [9.685, 5.402, 3.634], [3.546, 8.028, 6.711], [9.237, 1.267, 0.655], [4.969, 4.913, 6.336], [0.517, 3.178, 3.01], [0.576, 2.681, 8.437], [6.481, 5.886, 3.102], [4.882, 6.886, 1.055], [6.842, 2.942, 1.053], [9.089, 6.515, 9.189], [6.916, 8.565, 1.614], [3.446, 3.748, 4.387], [6.97, 8.41, 9.35], [4.502, 9.544, 2.16], [4.871, 10.051, 5.0], [3.284, 1.176, 3.325], [8.348, 7.918, 4.183], [6.96, 0.57, 2.393], [9.457, 4.374, 0.883], [2.522, 4.406, 7.085]], "O": [[9.143, 9.193, 0.092], [1.93, 2.031, 0.22], [4.106, 8.891, 10.152], [7.79, 4.221, 9.561], [7.55, 0.361, 4.953], [0.544, 7.606, 10.426], [0.103, 7.647, 5.227], [2.634, 0.737, 8.534], [7.541, 5.633, 5.501], [3.949, 2.133, 6.167], [10.516, 7.875, 2.563], [3.289, 4.924, 1.445], [6.409, 9.059, 6.575], [6.712, 6.193, 7.857], [0.811, 5.38, 8.908], [9.822, 2.394, 5.408], [8.562, 1.714, 8.248], [10.276, 0.548, 3.599], [7.396, 3.642, 6.874], [6.043, 10.526, 0.057], [0.69, 9.877, 1.208], [4.949, 10.181, 8.269], [0.3, 0.287, 9.494], [5.198, 4.517, 10.282], [0.08, 4.714, 6.453], [5.588, 7.341, 4.928], [0.978, 5.571, 1.73], [6.015, 2.516, 8.903], [0.515, 7.887, 7.847], [6.286, 1.19, 6.878], [5.727, 2.182, 4.284], [8.663, 7.877, 7.053], [2.407, 9.429, 3.935], [3.39, 6.202, 9.525], [10.09, 9.963, 6.317]], "Si": [[8.624, 5.388, 10.452], [4.136, 5.621, 0.152], [6.423, 6.896, 1.737], [6.072, 10.02, 1.632], [7.177, 2.254, 7.735], [10.001, 2.151, 3.801], [4.941, 8.502, 5.922], [6.55, 5.066, 6.696], [10.139, 8.381, 6.639], [6.264, 10.522, 5.893], [10.074, 10.536, 0.214], [0.136, 6.824, 9.075], [3.813, 10.187, 3.619], [7.852, 8.222, 0.23], [9.783, 7.094, 3.831], [7.924, 1.759, 1.538], [0.832, 8.199, 1.267], [7.81, 7.305, 8.307], [7.076, 1.469, 3.79], [2.385, 6.137, 2.312], [3.93, 8.305, 1.084], [4.057, 2.193, 4.411], [7.1, 6.828, 4.397], [3.703, 3.821, 6.115], [10.438, 4.595, 2.273], [1.479, 1.531, 9.381], [6.423, 3.503, 10.209], [0.984, 4.211, 7.731], [5.602, 9.464, 9.524]]}}, "run_times": ["melt and quench on the learned potential PET-MAD-S 1.6, 6 runs (96 to 103 atoms): 3,435 to 3,932 s each on 4 vCPUs (Intel Xeon).", "r²SCAN+rVV10 relaxation in VASP, 6 runs (96 to 103 atoms): 126 to 499 s each on 16 vCPUs (AMD EPYC, Intel Xeon).", "r²SCAN response to a field in VASP, 4 runs (101 to 103 atoms): 539 to 1,012 s each on 16 vCPUs (AMD EPYC, Intel Xeon).", "r²SCAN+rVV10 force constants in VASP, 4 runs (101 to 103 atoms): 379 to 668 s each on 16 vCPUs (AMD EPYC, Intel Xeon).", "r²SCAN+rVV10 elastic constants in VASP, 6 runs (96 to 103 atoms): 522 to 880 s each on 16 vCPUs (AMD EPYC, Intel Xeon).", "HSE06 levels in VASP, 4 runs (101 to 103 atoms): 118 to 176 s each on 16 vCPUs (AMD EPYC, Intel Xeon).", "r²SCAN optical spectrum in VASP, 4 runs (101 to 103 atoms): 291 to 701 s each on 16 vCPUs (AMD EPYC, Intel Xeon)."]}